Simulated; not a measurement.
{"formula": "Cu2O", "space_group": "Pn-3m", "property": "a dopant's or impurity's charge states, levels and formation energy", "of": {"defect": "Mn on Cu's site"}, "series": ["Guests on Cu's site in Cu2O (Pn-3m)", "Mn on Cu's site in different crystals"], "results": {"r²SCAN": {"method": {"name": "r²SCAN supercell at one k-point, searched from several starting structures in PBEsol, corrected for its size, and set against HSE06's band edges, with the energies of the states that are stable or nearly so from a larger supercell of 120 atoms", "program": "VASP 6.6.1 for the supercells and the alignment of the band edges, and our DFT code for the host's permittivities, gap in HSE06 and competing phases, with our own scripts for the search, the relaxations and the size correction", "known_error": "As it's run here, against 45 measured levels of 3d metals on a site (19 in Si or Ge), this method was 0.21 eV off on average, or 17% of the gap (101% at worst), and mostly too high, where guessing mid-gap is 24% off. Any that it didn't find in the gap (8) count as at its edge. That missed our pass mark, since it often mistook the change from one guest to another. As it's run here, 30 levels of 3d metals were 0.19 eV from measured ones on average, or 22% of their mean depth, and mostly too high. Any that it didn't find in the gap (1) count as at its edge. The tests of the method as it's run here weren't blind: the calculation, and our rules for which values count, were refined after results on those cases had been seen, though nothing was fitted to them. With earlier builds and no larger supercell, a blind test passed our mark on 28 levels of Ti to Cu, nearly all in tetrahedral semiconductors, whose depths were 0.18 eV from measured ones on average (21% of the mean depth), though both in gaps of over 3.5 eV were 0.8 eV too high. Formation energies were checked only for 8 interstitial 3d metals in Si, and were 0.43 eV (16%) from measured ones on average, and mostly too low.", "formation_energies": "They are VASP's, all lowered by 0.04 eV, which is our DFT code's difference from it on single points at a charge of +1, each with its own elements. That is because VASP's PAW files here are lighter."}, "values": {"host_band_gap_in_HSE06_eV": 2.03, "stable_charges": [1, 0], "further_charges_may_be_stable": true, "transition_levels": [{"charges": "+1/0", "above_valence_band_eV": 1.41, "below_conduction_band_eV": 0.62}], "formation_energy_with_fermi_level_at_valence_band_top_eV": {"+1": 1.2, "0": 2.61}, "formation_energy_with_fermi_level_in_mid_gap_eV": 2.22, "growth_for_these_energies": {"favours_the_defect": "most", "chemical_potentials_from_elements_at_0_K_eV": {"Mn": -3.22, "Cu": 0.0}, "in_equilibrium_with": ["the phases into which the crystal would decompose, in its place", "solid CuO from the Materials Project", "solid Cu₃MnO₄ from our own calculations"]}, "unpaired_electrons": {"+1": 5, "0": 4}, "capture_of_a_carrier": {"charge_before": 0, "captures": "hole", "zero_phonon_line_eV": 1.41, "relaxation_energy_eV": 0.09, "mean_phonon_energy_meV": null, "huang_rhys_factor": null, "classical_barrier_to_nonradiative_capture_eV": null, "emission_peak_if_radiative_eV": 1.32, "emission_width_at_300_K_eV": 0.16}}, "bader_charges": {"method": "Bader's partition of r²SCAN's density in our DFT code, on VASP's structures and spins, in units of e. They are usually much smaller than formal charges.", "by_the_cell's_charge": {"+1": {"guest": 1.18, "atom_that_it_replaces": 0.57, "nearest_neighbours": [{"element": "O", "count": 2, "mean_charge": -1.2, "in_the_perfect_crystal": -1.15}]}, "0": {"guest": 0.99, "atom_that_it_replaces": 0.57, "nearest_neighbours": [{"element": "O", "count": 2, "mean_charge": -1.2, "in_the_perfect_crystal": -1.15}]}}}, "second_code": {"method": "Our DFT code repeated the stable states in r²SCAN as single points on VASP's structures and spins, with its own PAW files and its own energies of the elements. It then searched each for a lower electronic state, with the spin free and the atoms held. The structures, the band edges, any change in a larger supercell and any hydrogen-like estimate are taken from the first calculation, so those aren't checked.", "levels_above_valence_band": {"(+1/0)": {"VASP_eV": 1.41, "dft_eV": 1.42, "difference_as_percent_of_the_gap": 0.5}}, "formation_energy_from_the_elements_in_mid_gap": {"VASP_eV": -0.96, "dft_eV": -1.0, "difference_as_percent": -3.8}, "search_by_charge": {"+1": "It found no state more than 0.05 eV lower.", "0": "It found no state more than 0.05 eV lower."}}}, "HSE06": {"method": {"name": "HSE06 supercell at one k-point, with the atoms relaxed from where r²SCAN left them after a search in PBEsol, and corrected for its size, with r²SCAN's changes of energy in a larger supercell of 120 atoms", "program": "Our DFT code, after the semilocal runs in VASP 6.6.1, with our own scripts for the search, the relaxations and the size correction", "known_error": "As it's run here, against 45 measured levels of 3d metals on a site (19 in Si or Ge), this method was 0.18 eV off on average, or 16% of the gap (101% at worst), where guessing mid-gap is 24% off. Any that it didn't find in the gap (7) count as at its edge. That missed our pass mark, since it often mistook the change from one guest to another. As it's run here, 30 levels of 3d metals were 0.18 eV from measured ones on average, or 21% of their mean depth. Any that it didn't find in the gap (5) count as at its edge. The tests of the method as it's run here weren't blind: the calculation, and our rules for which values count, were refined after results on those cases had been seen, though nothing was fitted to them."}, "values": {"host_band_gap_eV": 2.03, "stable_charges": [1, 0], "further_charges_may_be_stable": true, "transition_levels": [{"charges": "+1/0", "above_valence_band_eV": 1.35, "below_conduction_band_eV": 0.68}]}}, "DD-RSH-CAM": {"method": {"name": "DD-RSH-CAM supercell at one k-point, with the atoms relaxed from where r²SCAN left them after a search in PBEsol, and corrected for its size, with r²SCAN's changes of energy in a larger supercell of 120 atoms", "program": "Our DFT code, after the semilocal runs in VASP 6.6.1, with our own scripts for the search, the relaxations and the size correction", "known_error": "As it's run here, against 42 measured levels of 3d metals on a site (19 in Si or Ge), this method was 0.23 eV off on average, or 19% of the gap (89% at worst), where guessing mid-gap is 24% off. Any that it didn't find in the gap (7) count as at its edge. That missed our pass mark, since it often mistook the change from one guest to another. It gave no value for 3 more. As it's run here, 27 levels of 3d metals were 0.44 eV from measured ones on average, or 51% of their mean depth. We count that as a miss. Any that it didn't find in the gap (7) count as at its edge. It gave no value for 3 more, which may be the harder ones. The tests of the method as it's run here weren't blind: the calculation, and our rules for which values count, were refined after results on those cases had been seen, though nothing was fitted to them."}, "values": {"host_band_gap_eV": 2.34, "stable_charges": null, "transition_levels": [{"charges": "+2/+1", "above_valence_band_eV": null, "below_conduction_band_eV": null}, {"charges": "+1/0", "above_valence_band_eV": null, "below_conduction_band_eV": null}]}}}, "formation_energy_from_the_elements_in_mid_gap": {"about": "The guest comes from its element at 0 K, and any atom that it replaces returns to its own, so no compound limits their chemical potentials. The Fermi level is in the middle of HSE06's gap, and each method has its own lowest charge there. The elements have r²SCAN's structures and magnetic orders in each method, but for weak moments and moves worth under 0.05 eV, and any change that r²SCAN found in a larger supercell is added in each. Unless it's noted otherwise, the r²SCAN and rev-vdW-DF2 values are VASP's, shifted by our DFT code's difference from it on single points in r²SCAN. The HSE06 value comes from the same code and supercells as its levels, with no dispersion forces. The rev-vdW-DF2 value comes from single points in VASP on r²SCAN's structures and spins, at each charge within 0.5 eV of the lowest in r²SCAN. HSE06's and rev-vdW-DF2's formation energies haven't been checked against measurements. HSE06's value rests on elemental Mn, and a hybrid is poorly suited to a magnetic metal.", "r²SCAN": {"program": "VASP, shifted towards our DFT code", "charge": 1, "energy_eV": -1.0}, "HSE06": {"program": "our DFT code", "charge": 1, "energy_eV": -1.18, "by_charge_with_fermi_level_at_valence_band_top_eV": {"+1": -2.2, "0": -0.84}}, "rev-vdW-DF2": {"program": "VASP, shifted towards our DFT code", "charge": 1, "energy_eV": -0.32}, "agreement": {"on_the_sign": "they agree", "spread_eV": 0.86, "spread_as_percent_of_the_mean_size": 103}}, "explaining_quantities": {"about": "These are for the first supercell, and the charges that came out stable, except those whose energy is only an estimate. Each functional relaxes from the last one's structure, and stops once it's predicted to gain under 8 meV more (16 in r²SCAN, after its first step), so distances may be a few hundredths of an Å off its own minimum, or still the last one's. One k-point can split bonds that should be equal, by as much as 6% for a soft centre in a narrow gap, and so a splitting of that size doesn't show a real distortion. A guest's move off its site may be false too. Orbitals are Kohn–Sham ones at the supercell's one k-point, which misses the band edges, and count from that functional's own valence-band top with no correction for the cell's charge, so they aren't transition levels. The nearest atoms needn't all be bonded.", "host_band_edges_on_r²SCAN's_structure_with_the_mean_potentials_aligned": {"r²SCAN": {"valence_band_top_eV": 0.0, "conduction_band_bottom_eV": 0.79}, "HSE06": {"valence_band_top_eV": -0.82, "conduction_band_bottom_eV": 1.21}}, "host_static_permittivity_in_r²SCAN_principal_values": [9.2, 9.2, 9.2], "r²SCAN": {"moments_and_shares": "within VASP's atomic spheres", "nearest_atoms_of_the_replaced_atom_Å": {"O": [1.84, 1.84]}, "by_charge": {"+1": {"no_atom_moved_in_this_functional": true, "nearest_atoms_Å": {"O": [1.89, 1.89]}, "guest_off_its_site_Å": 0.0, "largest_move_of_a_host_atom_Å": 0.06, "the_cell's_moment_μB": 5, "moment_on_the_guest_μB": 4.18, "highest_filled_orbital": {"eV": -0.17, "percent_on_the_guest": 1}, "lowest_empty_orbital": {"eV": 0.82, "percent_on_the_guest": 18}}, "0": {"no_atom_moved_in_this_functional": true, "nearest_atoms_Å": {"O": [1.88, 1.88]}, "guest_off_its_site_Å": 0.01, "largest_move_of_a_host_atom_Å": 0.08, "the_cell's_moment_μB": 4, "moment_on_the_guest_μB": 3.99, "highest_filled_orbital": {"eV": 0.79, "percent_on_the_guest": 19}, "lowest_empty_orbital": {"eV": 1.17, "percent_on_the_guest": 2}}}}, "HSE06": {"moments_and_shares": "Hirshfeld's and Voronoi's, in our DFT code", "nearest_atoms_of_the_replaced_atom_Å": {"O": [1.84, 1.84]}, "by_charge": {"+1": {"nearest_atoms_Å": {"O": [1.9, 1.9]}, "guest_off_its_site_Å": 0.0, "largest_move_of_a_host_atom_Å": 0.06, "the_cell's_moment_μB": 5, "moment_on_the_guest_μB": 4.39, "highest_filled_orbital": {"eV": -0.19, "percent_on_the_guest": 1}, "lowest_empty_orbital": {"eV": 1.88, "percent_on_the_guest": 26}}, "0": {"nearest_atoms_Å": {"O": [1.89, 1.89]}, "guest_off_its_site_Å": 0.01, "largest_move_of_a_host_atom_Å": 0.06, "the_cell's_moment_μB": 4, "moment_on_the_guest_μB": 4.09, "highest_filled_orbital": {"eV": 1.31, "percent_on_the_guest": 28}, "lowest_empty_orbital": {"eV": 2.44, "percent_on_the_guest": 2}}}}, "DD-RSH-CAM": {"moments_and_shares": "Hirshfeld's and Voronoi's, in our DFT code", "nearest_atoms_of_the_replaced_atom_Å": {"O": [1.84, 1.84]}, "by_charge": {"+2": {"is_settled": false, "nearest_atoms_Å": {"O": [1.91, 1.92]}, "guest_off_its_site_Å": 0.02, "largest_move_of_a_host_atom_Å": 0.08, "the_cell's_moment_μB": 4, "moment_on_the_guest_μB": 4.39, "highest_filled_orbital": {"eV": 0.98, "percent_on_the_guest": 0}, "lowest_empty_orbital": {"eV": 2.38, "percent_on_the_guest": 0}}, "+1": {"is_settled": false, "nearest_atoms_Å": {"O": [1.91, 1.91]}, "guest_off_its_site_Å": 0.0, "largest_move_of_a_host_atom_Å": 0.07, "the_cell's_moment_μB": 5, "moment_on_the_guest_μB": 4.38, "highest_filled_orbital": {"eV": 0.69, "percent_on_the_guest": 0}, "lowest_empty_orbital": {"eV": 3.13, "percent_on_the_guest": 6}}, "0": {"is_settled": false, "nearest_atoms_Å": {"O": [1.92, 1.92]}, "guest_off_its_site_Å": 0.0, "largest_move_of_a_host_atom_Å": 0.09, "the_cell's_moment_μB": 4, "moment_on_the_guest_μB": 4.42, "highest_filled_orbital": {"eV": 1.6, "percent_on_the_guest": 25}, "lowest_empty_orbital": {"eV": 3.15, "percent_on_the_guest": 2}}}}}, "structure": {"host": {"relaxed_in": "r²SCAN", "relaxed_by": "our DFT code", "origin_choice": 2, "cell": {"a": 4.247}, "sites": [["Cu", "4b", 0, 0, 0], ["O", "2a", 0.25, 0.25, 0.25]], "starting_structure": "a measured one from the Crystallography Open Database"}, "defect_in_r²SCAN": {"supercell_vectors_Å": [[0.0, -4.247, -8.493], [-8.493, 0.0, 4.247], [-4.247, 8.493, 0.0]], "the_16_nearest_atoms_from_the_guest_by_charge_Å": {"+1": [["O", -1.1, -1.08, -1.09], ["O", 1.1, 1.08, 1.09], ["Cu", 2.1, -2.08, -0.01], ["Cu", 0.0, 2.09, -2.1], ["Cu", 0.0, -2.09, 2.1], ["Cu", -2.11, 2.07, 0.0], ["Cu", 2.1, 0.0, -2.1], ["Cu", -2.1, 0.0, 2.1], ["Cu", -0.01, 2.14, 2.12], ["Cu", 0.0, -2.14, -2.13], ["Cu", 2.14, 2.13, 0.0], ["Cu", -2.15, -2.13, 0.0], ["Cu", 2.16, 0.01, 2.15], ["Cu", -2.16, -0.01, -2.16], ["O", 1.04, -3.16, 1.02], ["O", -1.05, 3.16, -1.03]], "0": [["O", 1.09, 1.07, 1.09], ["O", -1.08, -1.08, -1.1], ["Cu", 2.09, 2.09, -0.08], ["Cu", -2.1, -2.09, 0.06], ["Cu", -0.06, 2.09, 2.11], ["Cu", 0.05, -2.1, -2.13], ["Cu", 2.12, -0.05, 2.12], ["Cu", -2.12, 0.03, -2.12], ["Cu", -2.15, 2.11, 0.0], ["Cu", -2.13, -0.02, 2.14], ["Cu", 0.0, 2.12, -2.15], ["Cu", 2.14, -2.13, 0.0], ["Cu", 2.12, 0.01, -2.14], ["Cu", -0.01, -2.13, 2.14], ["O", -1.08, 3.17, -1.08], ["O", 1.06, -3.18, 1.06]]}}}, "notes": {"on all the methods": ["Charges from +4 to 0 were calculated, in a supercell of 54 atoms whose images lie 9.5 Å apart. There, at one mean-value k-point, away from Γ, VASP relaxed 34 defect structures with PBEsol, and then, with r²SCAN, the best at each charge that the defect held. A relaxation stops, often at its first step in the second functional, once it is predicted to gain under 4 meV more in the first or 8 meV in the second (16 after its first step), and that gain is counted. One that runs out of steps may have up to 50 meV left. The size correction (after Kumagai and Oba) uses a static permittivity of 9.2. Of the structures in PBEsol, 8 began from random distortions, at charges of +1 and 0. Where PBEsol left other forms near the best there, the lowest few were relaxed in r²SCAN too. That stage found no clearly lower state that is counted.", "Only the nearest neighbours are listed, so longer bonds may be left out.", "Every value leaves out spin–orbit coupling, which in r²SCAN narrows the host's gap by 0.09 eV (11%).", "The host was relaxed with its symmetry kept. On a coarser k-mesh that both codes took, VASP's gap with the supercell's PAW files differs from our DFT code's in HSE06 by +0.007 eV (+0.4%), and in DD-RSH-CAM by +0.018 eV (+0.8%).", "DD-RSH-CAM's share of exact exchange comes from the electronic permittivity in r²SCAN, and wasn't made self-consistent. Fitted to the screening in the random-phase approximation on r²SCAN's bands, its inverse range is 1.37 Å⁻¹.", "The search can still miss a lower structure. In 91 settled defects of a random sample, twelve further random starting structures at each charge that they held lowered the least energy at some Fermi level by over 0.1 eV in 11, in r²SCAN's first supercell. The median of those falls was 0.4 eV (17% of the gap), and the largest 1.9 eV. Counting unstable charges too, 27 of 424 states fell by over 0.1 eV. This record's values include no such further random structures.", "To scale any error here, 0.1 eV is 4.9% of this crystal's gap in HSE06. The tests and other runs of ours that the methods' notes cite mostly used earlier builds of the programs."], "on r²SCAN": ["Aligned by the mean electrostatic potential, HSE06's valence-band top lies 0.82 eV below r²SCAN's, and its conduction-band bottom 0.42 eV above r²SCAN's, whose gap is 0.79 eV with the supercell's settings. Unless it is said below, a deep level stays put while those edges move, so its depth changes by that edge's shift.", "With r²SCAN, VASP also relaxed the states that are stable or nearly so in a larger supercell, of 120 atoms whose images lie 12.7 Å apart, and corrected them likewise. That changed their energies by +0.01 eV at +1 and −0.03 eV at 0. The results include those changes, while the structures and the relaxation that follows a capture are the first cell's. Any other charge takes the change of the nearest one that was repeated. Counting from the valence-band top, the first cell alone gave (+1/0) at 1.45 eV.", "At a charge of +1, with five unpaired electrons and 87% of the atoms' spin on one Mn, it has 2 O at 1.89 Å, where Cu had 2 O at 1.84 Å. At a charge of 0, with four unpaired electrons and 94% of the atoms' spin on one Mn, it has 2 O at 1.88 Å, where Cu had 2 O at 1.84 Å.", "These energies put the crystal 34 meV per atom above its competing phases of other formulas, so it is taken as level with them, which narrows the chemical potentials' range or fixes them.", "At a charge of 0 the defect can capture a hole from the valence-band top, which frees 1.41 eV. The atoms then move, by 2.4 amu^½ Å in mass-weighted distance, and give 0.09 eV to phonons, so the emission peaks at 1.32 eV. They relax too little within the cell for the phonons' energy to be told from noise, but by a classical estimate the band is 0.16 eV wide at half its height at 300 K. As it came, that energy is 26 meV, for a Huang–Rhys factor of 3.6, which is only for information. The two states' parabolas cross 4.7 eV up, which is the classical barrier to capture without light. Any error in HSE06's gap passes into these energies. This isn't the light of a transition within Mn's own d or f shells, which wasn't calculated. With so little relaxation the barrier can't be told from noise either. In our tests of an earlier version of this method in GaN, emission peaks were 0.15 to 0.9 eV too low, or 4 to 26% of its gap.", "Where Mn has a partly filled d or f shell, its levels are less sure, since r²SCAN misplaces such a shell. No run was made at a negative charge, since the search stops where PBEsol shows no level of the defect's own for more electrons, so such a state isn't ruled out.", "No formation energy is given at a charge of +2, where the spin that lay lowest in PBEsol had some of its charge in a band, so that the one that was kept may be an excited state.", "O₂ is taken as no richer than at 1000 K and 1 bar, and all else is at 0 K.", "The chemical potentials rest on energies at 0 K in r²SCAN, by our DFT code, of the elements, the host and any competing phases, each relaxed within its symmetry and searched for lower magnetic states in small cells. Those phases were picked from lists of known and predicted crystals by earlier calculations and learned potentials' estimates, so one may have been missed. Unmeasured cells that seem to be only the host with a little of the guest weren't counted.", "The potentials depend on a compound of which our lists have no measured structure. If it isn't really so stable, the defect would usually cost less."], "on HSE06": ["Our DFT code then relaxed the perfect cell and four of the defect's structures in HSE06, on the same lattice. The perfect cell's atoms hardly moved. The valence-band top is the perfect cell's highest level, moved by HSE06's step from its k-point to the true top, and the gap of 2.0 eV is HSE06's by our DFT code.", "At each structure's end our DFT code searched for a lower electronic state, with the net spin free. The atoms were held in that search, so it can miss a state that is lower only once they have moved. At a charge of +2 it found a state 3.41 eV lower, with a net moment of 4.0 μB, which isn't counted, since a carrier is in a band or a wide orbital there, which gains too much by exchange with itself in so small a cell.", "With r²SCAN, VASP also relaxed the states that are stable or nearly so in a larger supercell, of 120 atoms whose images lie 12.7 Å apart, and corrected them likewise. That changed their energies by +0.01 eV at +1 and −0.03 eV at 0. HSE06 wasn't run in that cell, and its energies at those charges are given the same changes. Any other charge takes the change of the nearest one that was repeated.", "No negative state was found to be stable in the gap.", "Counting from the valence-band top, the study from r²SCAN's energies, in the same gap, has (+1/0) at 1.41 eV.", "At a charge of +1, with five unpaired electrons and 87% of the atoms' spin on one Mn, it has 2 O at 1.90 Å, where Cu had 2 O at 1.84 Å. At a charge of 0, with four unpaired electrons and 91% of the atoms' spin on one Mn, it has 2 O at 1.89 Å, where Cu had 2 O at 1.84 Å.", "The defect's own relaxation in HSE06 gained 0.07 eV at +2, 0.01 eV at +1 and 0.02 eV at 0.", "By the forces that set off that motion, the phonons' mean energy is 40 meV, and so the Huang–Rhys factor is 2.7. That makes the band 0.15 eV wide at half its height in the cold, and 0.19 eV at 300 K. The two states' parabolas cross 3.6 eV up, which is the classical barrier to capture without light. Any error in HSE06's gap passes into these energies. Stiff modes rule the phonons' mean energy, so the Huang–Rhys factor is a lower bound. This isn't the light of a transition within Mn's own d or f shells, which wasn't calculated. This hybrid's light, as it's calculated here, wasn't checked against measurement.", "Where Mn has a partly filled d or f shell, its levels are less sure, since its starting structures and spins come from semilocal functionals, and a hybrid too can misplace such a shell. No run was made at a negative charge, since the search stops where PBEsol shows no level of the defect's own for more electrons, so such a state isn't ruled out."], "on DD-RSH-CAM": ["Our DFT code then relaxed the perfect cell and four of the defect's structures in DD-RSH-CAM, on the same lattice. The perfect cell's atoms hardly moved. The valence-band top is the perfect cell's highest level, moved by DD-RSH-CAM's step from its k-point to the true top, and the gap of 2.3 eV is DD-RSH-CAM's by our DFT code. DD-RSH-CAM's share of exact exchange falls from 100% at short range to 12% at long range, which is the inverse of the crystal's electronic permittivity, and is half way between at 0.3 Å. In our tests DD-RSH-CAM gives Cu₂O its measured gap, but makes those of CuCl, CuBr and CuI 0.5 to 0.8 eV too wide.", "At a charge of +2 the relaxation missed a lower structure, that of the next charge, so its levels aren't settled.", "At each structure's end our DFT code searched for a lower electronic state, with the net spin held, since that search didn't finish in the perfect cell. The atoms were held in that search, so it can miss a state that is lower only once they have moved. For the states that count it found none more than 0.03 eV lower.", "With r²SCAN, VASP also relaxed the states that are stable or nearly so in a larger supercell, of 120 atoms whose images lie 12.7 Å apart, and corrected them likewise. That changed their energies by +0.01 eV at +1 and −0.03 eV at 0. DD-RSH-CAM wasn't run in that cell, and its energies at those charges are given the same changes. Any other charge takes the change of the nearest one that was repeated.", "As the Fermi level rises through the gap, the defect's charge seems to go from +2 to +1, then 0. (+2/+1) isn't settled, and came out 1.26 eV above the valence-band top and 1.08 eV below the conduction-band bottom. (+1/0) isn't settled, and came out 2.26 eV above the valence-band top and 0.08 eV below the conduction-band bottom. No negative state was found to be stable in the gap.", "Counting from the valence-band top, the study from r²SCAN's energies, in HSE06's gap of 2.0 eV, has (+1/0) at 1.41 eV. That puts (+1/0) 0.62 eV below HSE06's conduction-band bottom.", "At a charge of +2, with four unpaired electrons and 33% of the atoms' spin on one Mn, it has 2 O at 1.91 Å, where Cu had 2 O at 1.84 Å. At a charge of +1, with five unpaired electrons and 39% of the atoms' spin on one Mn, it has 2 O at 1.91 Å, where Cu had 2 O at 1.84 Å. At a charge of 0, with four unpaired electrons and 52% of the atoms' spin on one Mn, it has 2 O at 1.92 Å, where Cu had 2 O at 1.84 Å.", "The defect's own relaxation in DD-RSH-CAM gained 0.07 eV at +2, 0.03 eV at +1 and 0.07 eV at 0.", "The following capture's numbers are only for information, and aren't settled, since its level isn't. At a charge of +1 the defect can capture a hole from the valence-band top, which frees 1.26 eV. Its luminescence isn't settled, since with the atoms held the charge of +2 came out below its relaxed state, so these numbers are only for information. The relaxation is 0.09 eV within the cell, and −0.05 eV with the correction for its size, which would put the emission's peak at 1.31 eV.", "Where Mn has a partly filled d or f shell, its levels are less sure, since its starting structures and spins come from semilocal functionals, and a hybrid too can misplace such a shell. No run was made at a negative charge, since the search stops where PBEsol shows no level of the defect's own for more electrons, so such a state isn't ruled out."]}, "run_times": ["HSE06 single point, with a search for lower states, in our DFT code, 2 runs (54 atoms): 418 to 450 s each on 8 vCPUs (AMD EPYC).", "HSE06 relaxation, with a search for lower states, in our DFT code, 5 runs (54 atoms): 210 to 1,118 s each on 8 vCPUs (AMD EPYC, Intel Xeon).", "HSE06 band edges of the host in our DFT code (6 atoms): 7 s on 16 vCPUs (AMD EPYC).", "DD-RSH-CAM single point, with a search for lower states, in our DFT code, 2 runs (54 atoms): 2,562 to 2,666 s each on 8 vCPUs (AMD EPYC, Intel Xeon).", "DD-RSH-CAM relaxation, with a search for lower states, in our DFT code, 5 runs (54 atoms): 681 to 2,648 s each on 8 vCPUs (AMD EPYC, Intel Xeon).", "DD-RSH-CAM band edges of the host in our DFT code (6 atoms): 8 s on 16 vCPUs (AMD EPYC).", "HSE06 single point of a reference in our DFT code, 2 runs (1 to 29 atoms): 38 to 1,838 s each on 8 vCPUs (AMD EPYC).", "r²SCAN single point, with a search for lower states, in our DFT code, 3 runs (54 atoms): 57 to 90 s each on 8 vCPUs (AMD EPYC, Intel Xeon).", "r²SCAN single point of a reference in our DFT code, 2 runs (1 to 29 atoms): 4 to 104 s each on 8 vCPUs (AMD EPYC)."]}